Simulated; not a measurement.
{"formula": "Y2MoO3(SeO3)3", "space_group": "P-1", "property": "band gap", "method": {"name": "HSE06, without phonons or spin–orbit coupling, but for the values that name the coupling", "program": "dft"}, "notes": ["HSE06's band edges were sought on its k-mesh, at points where the ground state's bands lie at or near their edges, and where its own levels pointed to a narrower gap. So a place that symmetry doesn't fix is usually taken from those bands, and is only rough.", "Coordinates of k are in the reciprocal axes of the conventional cell."], "structure": {"cell": {"a": 6.513, "b": 7.086, "c": 10.783, "alpha": 84.84, "beta": 73.19, "gamma": 86.46}, "sites": [["Y", "2i", 0.2027, 0.1825, 0.1686], ["Y", "2i", 0.2676, 0.3608, 0.4909], ["Mo", "2i", 0.2782, 0.1077, 0.7946], ["Se", "2i", 0.2026, 0.6604, 0.2167], ["Se", "2i", 0.2123, 0.8599, 0.5064], ["Se", "2i", 0.3424, 0.6368, 0.8578], ["O", "2i", 0.0402, 0.1916, 0.393], ["O", "2i", 0.0593, 0.8723, 0.1959], ["O", "2i", 0.0816, 0.6001, 0.3816], ["O", "2i", 0.1, 0.4996, 0.149], ["O", "2i", 0.1775, 0.8287, 0.8208], ["O", "2i", 0.2133, 0.1665, 0.9549], ["O", "2i", 0.2817, 0.0381, 0.5831], ["O", "2i", 0.3062, 0.3255, 0.7011], ["O", "2i", 0.3585, 0.662, 0.5403], ["O", "2i", 0.4269, 0.3453, 0.2706], ["O", "2i", 0.4499, 0.7282, 0.9617], ["O", "2i", 0.4533, 0.9752, 0.2323]], "relaxed_in": "r²SCAN", "starting_structure": "a measured one from the Crystallography Open Database"}, "values": {"band_gap_eV": 4.18, "gap_type": "indirect", "valence_top_at": "zone-boundary point k = (0, 0.5, 0.5)", "conduction_bottom_at": "near k = (0.4, −0.23, 0)", "least_direct_gap_eV": 4.25, "least_direct_gap_at": "near k = (−0.28, 0.3, 0.17)", "band_gap_with_spin_orbit_eV": 4.17}, "ground_state": {"method": "r²SCAN", "program": "dft", "energy_above_hull_meV_per_atom": 0, "band_gap_eV": 3.22, "magnetic_order": "none"}, "notes_on_the_results": {"notes": ["The gap with spin–orbit coupling is HSE06's, less the 0.01 eV that the coupling takes from the gap in r²SCAN on this structure."], "on_the_method": {"known_error": "In our tests on 35 oxides of early transition metals to which it gave over 4 eV, HSE06's gap was always wider than the measured one, mostly an edge of absorption, by 1.0 eV on average."}}, "run_times": {"this_property": ["HSE06 single point with band energies (36 atoms, 12 k-points, bands at 8 k-points): 53 s on 16 vCPUs (AMD EPYC).", "r²SCAN+SOC single point with band energies (36 atoms, 24 k-points, with a search for the band edges over many further k-points): 40 s on 16 vCPUs (AMD EPYC).", "Together these used 25 vCPU-minutes.", "Of these, the runs added for a study of the band edges with spin–orbit coupling (methods run: r²SCAN+SOC) used 11 vCPU-minutes.", "A calculation may also rest on runs that weren't added for it."]}}